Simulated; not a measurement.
{"conductor": "IrAl (CsCl type)", "boundary": "Σ59 (7-13)[11-2] symmetric tilt boundary", "disorientation_deg": 46.0, "series": ["The resistance of grain boundaries in IrAl (CsCl type): symmetric tilt about [11-2]", "The resistance of the Σ59 (7-13)[11-2] symmetric tilt boundary in cubic conductors"], "method": "Landauer transmission at zero bias between two semi-infinite perfect crystals, from plane-wave PAW DFT in our DFT code, in r²SCAN, PBEsol, LAK (the meta-GGA of Lebeda, Aschebrock and Kümmel) and PBEsol+SOC (with spin–orbit coupling), all on one structure. The junction's potential comes from a slab of 246 atoms, with about 15 Å or more of each crystal, k-points that span 57 Å or more, Fermi–Dirac occupations at 300 K and no search for lower electronic states. Each crystal's potential comes from a bulk run of its own. The plane waves fade out smoothly around 570 eV in r²SCAN, 330 eV in PBEsol, 570 eV in LAK and 330 eV in PBEsol+SOC. The conductance per area, G, is averaged over the electrons' energies at 300 K, with the atoms at rest, and is summed over 1,110 inequivalent k-points in r²SCAN, which the program refined. With G₁ and G₂ the perfect crystals' ballistic conductances, the specific resistance is 1/G − (1/G₁ + 1/G₂)/2, a formula that takes the arriving electrons' directions to be randomised. 1 fΩ m² is 10⁻¹⁵ Ω m². In r²SCAN, PBEsol, LAK and PBEsol+SOC we left out the program's second self-consistent run, at 300 K and on refined k-points.", "structure_found_by": "The clean boundary is flat, ordered and at 0 K. 481 trials on interatomic potentials, ranked by the learned potential PET-MAD, proposed its forms, at the crystal's own composition. r²SCAN relaxed the best in a periodic bicrystal, whose boundaries are about 13 Å apart, and this is the lowest that ended soundly, or the simplest that ties with it. It was then set between two perfect crystals at r²SCAN's lattice, which were held at the offset of that bicrystal's grains, and r²SCAN relaxed the 18 Å between them again, in a slab with about 7 Å or more of each.", "tests": "On 15 ordered grain boundaries in 11 conductors, 25 Å of each crystal in the slab changed the resistance by at most 0.5%. Relaxing a region about 10 Å thicker around each of those boundaries changed its resistance by at most 2%. As a second code, SIESTA with TBtrans repeated 200 of our smaller ordered boundaries in PBEsol, on the same structures and by the same formula. Of those, 95 had a guest, and 183 were drawn at random. It gave no result on 2 more. Our DFT code's whole resistance differed from SIESTA's by a median 1.3%, and by at most 20%.", "lab_check": "We found no usable measurement of the resistance of a boundary or fault in such a compound. On elemental metals' clean boundaries this method missed its lab check, as in earlier studies, since real polycrystals resisted up to several times as much.", "doubts": ["Some of these results are doubtful; see the notes after them."], "results": {"r²SCAN": {"specific_resistance_fOhm_m2": 7.59, "conductance_per_fOhm_m2": 0.09273, "perfect_crystal's_ballistic_conductance_per_fOhm_m2": 0.313, "percent_of_channels_reflected": 70.4, "program's_estimate_of_the_k_sum's_error_in_the_conductance_percent": 0.8}, "PBEsol": {"specific_resistance_fOhm_m2": 6.8, "conductance_per_fOhm_m2": 0.1018, "perfect_crystal's_ballistic_conductance_per_fOhm_m2": 0.33, "percent_of_channels_reflected": 69.2, "program's_estimate_of_the_k_sum's_error_in_the_conductance_percent": 0.8}, "LAK": {"specific_resistance_fOhm_m2": 9.29, "conductance_per_fOhm_m2": 0.07794, "perfect_crystal's_ballistic_conductance_per_fOhm_m2": 0.283, "percent_of_channels_reflected": 72.4, "program's_estimate_of_the_k_sum's_error_in_the_conductance_percent": 0.8}, "PBEsol+SOC": {"specific_resistance_fOhm_m2": 7.82, "conductance_per_fOhm_m2": 0.09068, "perfect_crystal's_ballistic_conductance_per_fOhm_m2": 0.312, "percent_of_channels_reflected": 70.9, "program's_estimate_of_the_k_sum's_error_in_the_conductance_percent": 0.8}}, "range_across_methods_as_percent_of_their_mean": 31.7, "resistivity_that_one_such_boundary_across_a_line_every_10_nm_would_add_uOhm_cm": {"r²SCAN": 75.9, "PBEsol": 68.0, "LAK": 92.9, "PBEsol+SOC": 78.2}, "copper_calculated_likewise": {"boundary": "Σ5 (210)[001] symmetric tilt boundary", "specific_resistance_fOhm_m2": {"r²SCAN": 0.142, "PBEsol": 0.14, "LAK": 0.146}, "this_boundary's_over_that": {"r²SCAN": 53, "PBEsol": 49, "LAK": 64}}, "the_boundary": {"about": "In r²SCAN, for the clean boundary in the periodic bicrystal. A bond joins unlike atoms within 3.24 Å. An atom is disturbed if its neighbours lie, as a root mean square, over a tenth of the shortest bond from their places in either grain.", "lattice_constants_A": [2.994, 2.994, 2.994], "energy_J_m2": 1.613, "excess_volume_A3_per_A2": 0.52, "repeat's_area_A2": 68.8, "the_boundary's_plane_is": "no mirror or glide plane", "disturbed_atoms_per_nm2": 39.2, "net_bonds_missing_per_nm2": 14.5, "shortest_distances_A": {"bicrystal": {"Al–Al": 2.58, "Al–Ir": 2.41, "Ir–Ir": 2.51}, "bulk": {"Al–Al": 2.99, "Al–Ir": 2.59, "Ir–Ir": 2.99}}}, "its_electrons": {"method": "r²SCAN", "percent_reflected_at_0.15_eV_below_the_Fermi_level_at_it_and_0.15_eV_above": [64, 71, 75], "least_and_most_Bader_charge_e": {"between_the_crystals": {"Ir": [-2.77, -1.73], "Al": [2.07, 2.33]}, "in_the_lower_crystal": {"Ir": -2.33, "Al": 2.33}}}, "structure": {"repeat_in_the_plane_A": [[7.3328, 0.0, 0.0], [1.2221, 9.3874, 0.0]], "lower_crystal": {"fills_the_heights_below_A": 3.395, "vectors_A": [[7.3328, 0.0, 0.0], [1.2221, 9.3874, 0.0], [-1.2221, -2.7048, 0.3897]], "atoms_A": [["Ir", 7.267, 3.419, 6.22], ["Al", 7.267, 5.328, 7.974]]}, "atoms_between_A": [["Ir", 6.055, 3.574, 3.503], ["Al", 2.387, 6.923, 3.687], ["Ir", 4.834, 0.871, 3.894], ["Al", 1.165, 4.216, 4.079], ["Ir", 4.836, 7.559, 4.277], ["Al", 7.279, 1.509, 4.481], ["Ir", 3.61, 4.851, 4.643], ["Al", 7.286, 8.194, 4.863], ["Ir", 2.391, 2.143, 5.044], ["Al", 6.065, 5.487, 5.25], ["Ir", 2.395, 8.832, 5.446], ["Al", 4.844, 2.777, 5.646], ["Ir", 1.168, 6.127, 5.811], ["Al", 3.623, 0.079, 6.045], ["Ir", 7.298, 3.415, 6.217], ["Al", 3.622, 6.763, 6.423], ["Ir", 6.073, 0.708, 6.623], ["Al", 2.412, 4.06, 6.804], ["Ir", 6.076, 7.403, 6.987], ["Al", 1.18, 1.337, 7.239], ["Ir", 4.858, 4.687, 7.346], ["Al", 1.187, 8.018, 7.637], ["Ir", 3.632, 1.984, 7.768], ["Al", 7.304, 5.351, 8.015], ["Ir", 3.649, 8.676, 8.17], ["Al", 6.091, 2.636, 8.375], ["Ir", 2.417, 5.961, 8.489], ["Al", 6.1, 9.29, 8.82], ["Ir", 1.21, 3.263, 8.917], ["Al", 4.91, 6.605, 9.119], ["Ir", 7.326, 0.533, 9.364], ["Al", 3.652, 3.87, 9.55], ["Ir", 7.315, 7.232, 9.737], ["Al", 2.412, 1.19, 10.008], ["Ir", 6.106, 4.516, 10.123], ["Al", 2.461, 7.914, 10.377], ["Ir", 4.949, 1.824, 10.49], ["Al", 1.148, 5.16, 10.752], ["Ir", 4.926, 8.478, 10.894], ["Al", 7.38, 2.447, 11.026], ["Ir", 3.682, 5.814, 11.047], ["Ir", 2.41, 3.244, 11.703], ["Al", 7.209, 9.182, 12.182], ["Al", 6.099, 6.366, 12.277], ["Ir", 1.192, 0.419, 12.303], ["Al", 4.984, 3.687, 12.345], ["Ir", 1.254, 7.006, 12.352], ["Al", 3.585, 1.128, 12.385], ["Ir", 3.78, 5.648, 13.56], ["Al", 7.578, 2.32, 13.656], ["Al", 1.329, 4.872, 13.72], ["Ir", 5.05, 8.357, 13.743], ["Ir", 5.1, 1.633, 14.19], ["Al", 2.596, 7.805, 14.268], ["Ir", 6.256, 4.336, 14.506], ["Al", 2.548, 1.033, 14.74], ["Ir", 7.453, 7.045, 14.93], ["Al", 3.74, 3.649, 14.998], ["Ir", 0.158, 0.387, 15.325], ["Al", 5.047, 6.439, 15.498], ["Ir", 1.358, 3.114, 15.752], ["Al", 6.264, 9.105, 15.829], ["Ir", 2.559, 5.787, 16.13], ["Al", 6.233, 2.488, 16.282], ["Ir", 3.806, 8.501, 16.489], ["Al", 7.441, 5.186, 16.626], ["Ir", 3.773, 1.833, 16.896], ["Al", 1.328, 7.845, 17.003], ["Ir", 4.992, 4.527, 17.287], ["Al", 1.317, 1.184, 17.428], ["Ir", 6.21, 7.234, 17.678], ["Al", 2.55, 3.908, 17.845], ["Ir", 6.206, 0.548, 18.035], ["Al", 3.753, 6.591, 18.211], ["Ir", 7.423, 3.261, 18.462], ["Al", 4.985, 9.307, 18.606], ["Ir", 1.305, 5.968, 18.836], ["Al", 4.983, 2.625, 19.006], ["Ir", 2.533, 8.669, 19.204], ["Al", 6.194, 5.324, 19.395], ["Ir", 2.53, 1.986, 19.611], ["Al", 7.422, 8.035, 19.784], ["Ir", 3.745, 4.693, 20.009], ["Al", 7.415, 1.35, 20.171], ["Ir", 4.965, 7.399, 20.386], ["Al", 1.299, 4.059, 20.573], ["Ir", 4.969, 0.714, 20.765], ["Al", 2.517, 6.765, 20.958], ["Ir", 6.183, 3.419, 21.168], ["Al", 2.517, 0.079, 21.349], ["Ir", 7.405, 6.127, 21.548], ["Al", 3.74, 2.782, 21.747]], "upper_crystal": {"fills_the_heights_above_A": 21.843, "vectors_A": [[-7.3328, 0.0, 0.0], [-1.2221, -9.3874, 0.0], [1.2221, 2.7048, 0.3897]], "atoms_A": [["Ir", 1.288, 5.968, 18.822], ["Al", 1.288, 4.059, 20.576]]}}, "notes_on_the_results": {"doubts": ["In r²SCAN, PBEsol, LAK and PBEsol+SOC: a crystal's potential in the slab strays from its bulk's by over 0.15 eV somewhere, so the slab may be too short.", "In the transmission's longer slab r²SCAN leaves a force of 0.26 eV/Å on a relaxed atom."]}, "run_times": ["r²SCAN relaxation between two leads, in our DFT code (164 atoms): 209 s on 32 vCPUs (AMD EPYC).", "r²SCAN transmission in our DFT code, in which at least one calculation stopped for want of memory: 642 s on 32 vCPUs (AMD EPYC).", "r²SCAN transmission in our DFT code (246 atoms): 758 s on one H100.", "PBEsol transmission in our DFT code (246 atoms): 13,676 s on 32 vCPUs (Intel Xeon).", "LAK transmission in our DFT code, in which at least one calculation stopped for want of memory: 1,463 s on 32 vCPUs (Intel Xeon).", "LAK transmission in our DFT code (246 atoms): 912 s on one H100.", "PBEsol+SOC transmission in our DFT code (246 atoms): 3,107 s on one H100."]}